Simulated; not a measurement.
{"formula": "Na2(SH)Br", "space_group": "P2_1/m", "property": "electric field gradients and quadrupole couplings", "method": {"name": "r²SCAN", "program": "dft", "known_error": "In our tests on 74 crystals, 83 quadrupole couplings of various elements lay typically 10% from the measured ones, and within 25% four times in five, though small ones can be far off."}, "notes": ["The gradients are for atoms at rest. Vzz is the tensor's principal value of largest size. A coupling is the size of eQVzz/h, for the isotope's tabulated quadrupole moment Q (Stone, IAEA, INDC(NDS)-0833, 2021). A site's number counts its element's sites in the structure's order.", "Our tests had no ²H.", "The remaining notes are on the crystal's structure and ground state.", "The gap in r²SCAN is typically 20 to 30% too narrow, by our tests."], "caution": "Some of these results are doubtful; see the notes after them.", "structure": {"cell": {"a": 5.958, "b": 4.324, "c": 8.11, "beta": 96.34}, "sites": [["Na", "2e", 0.2146, 0.25, 0.3639], ["Na", "2e", 0.2643, 0.25, 0.8943], ["H", "2e", 0.6212, 0.25, 0.7403], ["S", "2e", 0.7697, 0.25, 0.8779], ["Br", "2e", 0.7278, 0.25, 0.3748]], "relaxed_in": "r²SCAN", "starting_structure": "a calculated one from the Alexandria database"}, "values": {"sites": {"Na1": {"Vzz_1e21_V_per_m2": -0.073, "asymmetry": 0.84, "isotope": "23Na", "quadrupole_coupling_size_MHz": 0.184, "highest_NQR_line_MHz": 0.102}, "Na2": {"Vzz_1e21_V_per_m2": 0.152, "asymmetry": 0.96, "isotope": "23Na", "quadrupole_coupling_size_MHz": 0.381, "highest_NQR_line_MHz": 0.218}, "H": {"Vzz_1e21_V_per_m2": 2.21, "asymmetry": 0.01, "isotope": "2H", "quadrupole_coupling_size_MHz": 0.153, "highest_NQR_line_MHz": 0.115}, "S": {"Vzz_1e21_V_per_m2": 19.1, "asymmetry": 0.03, "isotope": "33S", "quadrupole_coupling_size_MHz": 32.0, "highest_NQR_line_MHz": 16.0}, "Br": {"Vzz_1e21_V_per_m2": -1.92, "asymmetry": 0.38, "Vzz_axis": "at 62° to its shortest bond (to Na)", "isotope": "79Br", "quadrupole_coupling_size_MHz": 14.3, "highest_NQR_line_MHz": 7.33}}}, "ground_state": {"method": "r²SCAN", "program": "dft", "energy_above_hull_meV_per_atom": 5, "magnetic_order": "none"}, "notes_on_the_results": {"notes": ["By Löwdin's projections, Br's p orbital along the axis of Vzz holds 1.92 electrons, and the two across it 1.91 each on average. These counts move charge from anions to cations, so they compare only between sites with like neighbours, and to about 0.03 electron. In our tests an imbalance of under 0.2 electron followed the gradient poorly.", "Where the asymmetry is near 1, Vzz's sign and axis say little."]}, "run_times": {"this_property": ["r²SCAN single point with electric field gradients (10 atoms, 200 k-points): 17 s on 4 vCPUs (Intel Xeon).", "r²SCAN single point (10 atoms, 200 k-points): 14 s on 4 vCPUs (Intel Xeon).", "Together these used 2.1 vCPU-minutes."]}}